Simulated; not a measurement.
{"formula": "AgMg2AlSe4", "space_group": "I-42m", "property": "Seebeck coefficient against doping and temperature", "of": {"carriers": "electrons"}, "method": {"name": "Boltzmann equation at a constant relaxation time, on HSE06's bands with spin–orbit coupling, as our own script fitted them to its levels and r²SCAN's", "program": "The DFT code and BoltzTraP2 26.3.1"}, "notes": ["BoltzTraP2 interpolated the bands from 167 k-points that symmetry leaves distinct, and misses further points near the edges by about 3 meV.", "Each mass is that of one parabolic band with as many electrons and the same conductivity or Seebeck coefficient.", "The values without an axis are for grains of all orientations side by side.", "While one sign of carrier conducts, the coefficient depends on how the relaxation time changes with energy, and not on its length. The second set of values has scattering in proportion to the density of states, which in doped crystals missed measurements by more, nearly always falling short, and sometimes had the wrong sign.", "The highest power factor is sought among the dopings of 10¹⁷ to 10²¹ per cm³ that give the coefficient the carriers' own sign, and leave the Fermi level within 0.5 eV of the gap.", "Doping only moves the Fermi level in the static crystal's bands, which is crude at 10²¹ per cm³. Phonon drag and polarons are left out, and whether the crystal can be so doped or so heated isn't calculated.", "The remaining notes are on the crystal's structure and ground state.", "r²SCAN+rVV10 puts Cu's and Ag's filled d levels too high, so such a compound's gap is typically 0.6 to 1.1 eV too narrow, and can close."], "caution": "Some of these results are doubtful; see the notes after them.", "values": {"net_doping_per_cm3": [1e+18, 1e+19, 1e+20, 1e+21], "seebeck_coefficient_microvolt_per_K": {"300 K": [-282, -113, -29, null], "600 K": [-372, -186, -58, null], "900 K": [-427, -235, -85, null]}, "seebeck_coefficient_with_scattering_by_density_of_states_microvolt_per_K": {"300 K": [-234, -78, -13, null], "600 K": [-321, -139, -27, null], "900 K": [-372, -183, -42, null]}, "seebeck_coefficient_by_axis_microvolt_per_K": {"a": {"300 K": [-283, -113, -29, null], "600 K": [-372, -186, -58, null], "900 K": [-427, -235, -85, null]}, "c": {"300 K": [-282, -113, -29, null], "600 K": [-372, -186, -58, null], "900 K": [-427, -235, -85, null]}}, "conductivity_over_relaxation_time_1e18_per_ohm_m_s": {"300 K": [0.14, 1.4, 11, null], "600 K": [0.14, 1.3, 11, null], "900 K": [0.13, 1.3, 11, null]}, "conductivity_over_relaxation_time_by_axis_1e18_per_ohm_m_s": {"a": {"300 K": [0.14, 1.4, 11, null], "600 K": [0.14, 1.3, 11, null], "900 K": [0.13, 1.3, 11, null]}, "c": {"300 K": [0.14, 1.4, 11, null], "600 K": [0.14, 1.3, 11, null], "900 K": [0.13, 1.3, 11, null]}}, "fermi_level_above_the_conduction_band_bottom_eV": {"300 K": [-0.02, 0.08, 0.36, null], "600 K": [-0.09, 0.05, 0.35, null], "900 K": [-0.19, 0.01, 0.34, null]}, "conductivity_mass_in_electron_masses": {"300 K": [0.2, 0.2, 0.25, null], "600 K": [0.21, 0.21, 0.25, null], "900 K": [0.22, 0.22, 0.26, null]}, "seebeck_mass_in_electron_masses": {"300 K": [0.19, 0.19, 0.21, null], "600 K": [0.19, 0.2, 0.21, null], "900 K": [0.2, 0.2, 0.21, null]}, "highest_power_factor_over_relaxation_time_1e10_W_per_m_K2_s": {"300 K": 1.8, "600 K": 4.9, "900 K": 8.7}, "doping_at_that_power_factor_per_cm3": {"300 K": 7e+18, "600 K": 2e+19, "900 K": 4e+19}, "seebeck_coefficient_at_that_power_factor_microvolt_per_K": {"300 K": -134, "600 K": -135, "900 K": -135}, "gap_of_these_bands_eV": 2.89}, "structure": {"cell": {"a": 5.972, "c": 11.287}, "sites": [["Ag", "2a", 0, 0, 0], ["Mg", "4d", 0, 0.5, 0.25], ["Al", "2b", 0, 0, 0.5], ["Se", "8i", 0.2305, 0.2305, 0.3775]], "relaxed_in": "r²SCAN+rVV10", "starting_structure": "a calculated one from the Alexandria database"}, "ground_state": {"method": "r²SCAN+rVV10", "program": "dft", "energy_above_hull_meV_per_atom": 10, "magnetic_order": "none"}, "notes_on_the_results": {"notes": ["The bands are r²SCAN's, corrected by a fit to HSE06's own levels at 46 k-points. Near the edges the fit misses a point that is left out of it by about 2 meV, on average.", "The bands have a gap of 2.89 eV, against a gap of 2.41 eV in r²SCAN with spin–orbit coupling.", "Within 0.3 eV of their bottom, the conduction bands have minima at Γ (one valley).", "A null Seebeck coefficient at one doping is where the Fermi level would lie over 0.5 eV beyond the gap, which wasn't calculated."], "on_the_method": {"known_error": "In our only tests with gaps over 1 eV in r²SCAN, on three oxides and TiCoSb, whose gaps reach 2.2 eV, it fell short of all 14 measured coefficients, typically by a third."}}, "run_times": {"this_property": ["r²SCAN single point, 2 runs (8 atoms): 6 s (75 k-points) and 15 s (200 k-points) on 4 vCPUs (Intel Xeon).", "r²SCAN single point with band energies, 2 runs (8 atoms, 75 k-points): 6 s (bands at 10 k-points) and 13 s (bands at 50 k-points) on 4 vCPUs (Intel Xeon).", "r²SCAN+SOC single point with band energies, 4 runs (8 atoms, 75 k-points): from 10 s (bands at 12 k-points) to 50 s (bands at 138 k-points) on 16 vCPUs (AMD EPYC), summing to 95 s.", "r²SCAN+SOC single point with band energies, 2 runs (8 atoms, 75 k-points): 25 s (bands at 3 k-points) and 26 s (bands at 5 k-points) on 4 vCPUs (AMD EPYC).", "Gaussian-process model of a hybrid's correction to the bands, 3 runs: 2 s each on 4 vCPUs (AMD EPYC), summing to 6 s.", "HSE06+SOC single point with band energies, 2 runs (8 atoms, 16 k-points, light settings): 3.3 min (bands at 18 k-points) and 3.7 min (bands at 23 k-points) on 16 vCPUs (AMD EPYC).", "BoltzTraP2, band interpolation and Boltzmann transport (8 atoms, 12 bands, 167 irreducible k-points): 12 s on 4 vCPUs (AMD EPYC).", "BoltzTraP2, band interpolation and search for valleys (8 atoms, 12 bands, 167 irreducible k-points): 10 s on 4 vCPUs (AMD EPYC).", "Together these used 2.4 vCPU-hours."]}}